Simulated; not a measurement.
{"formula": "La6Mg5Sn", "space_group": "Cmmm", "property": "optical response and colour of a metal", "method": {"name": "r²SCAN", "program": "dft", "known_error": "In our tests on 21 metals, its reflectance near 633 nm missed the measured one by 4 percentage points in the median, but by 19 to 28 in copper, TiN and AuAl₂, and in an earlier test by 38 in VN."}, "notes": ["The spectrum is that of independent particles, without local fields or spin–orbit coupling. The free electrons' damping isn't calculated, but taken as 0.1 eV. The transitions between bands are smeared by 0.1 eV, and their lifetimes, which would smooth peaks and dips, are left out.", "A reflectance is a flat surface's at normal incidence, and the colour is that of its mirror reflection in daylight. They and ε are means over polarisations. The film is free-standing and has that mean ε, and the sunlight is AM1.5G. The sphere is far smaller than the wavelength, and a value for a range is a mean over photon energy. The dip is the lowest clear local minimum from 390 to 750 nm, and its place is only rough.", "r²SCAN misplaces the f levels of La, so the transitions from or to them are unreliable.", "The lowest plasmon is taken as the first energy at which ε₁ rises through zero with an ε₂ under 2, or under 5 if that zero is sharp. The strongest peak of energy loss can lie far higher. Over 8 eV ε₁ often grazes zero, so the plasmon can be many eV wide, and another zero could have counted. Its energy hasn't been tested against measurement."], "values": {"unscreened_plasma_energy_of_free_electrons_eV": 2.22, "least_unscreened_plasma_energy_over_polarisations_eV": 1.97, "polarisation_of_plasmon_and_onset": "along a", "lowest_plasmon_eV": 10.87, "interband_onset_eV": null, "reflectance_percent": {"450 nm": 54, "550 nm": 58, "633 nm": 60, "650 nm": 60}, "permittivity_at_633_nm": {"ε1": -5.9, "ε2": 20}, "dip_in_reflectance": {"wavelength_nm": 480, "reflectance_percent": 52}, "interband_ε2": {"0.5 eV": 36, "0.75 eV": 28, "1 eV": 34, "1.25 eV": 36, "1.5 eV": 28, "2 eV": 19, "3 eV": 12, "5 eV": 4.9}, "plasmonic_quality_−ε1/ε2_at_633_nm": 0.29, "colour_CIELAB": {"L*": 80, "a*": 1, "b*": 3, "C*": 4}, "sunlight_absorbed_by_an_opaque_piece_percent": 41, "daylight_through_a_10_nm_film_percent": 26, "width_of_hyperbolic_range_eV": 0.0, "absorption_of_a_small_sphere_in_water_um2_per_um3": {"400 to 700 nm": 18, "700 to 1350 nm": 4.5}, "mean_interband_ε2_from_800_to_2500_nm": 32}, "structure": {"cell": {"a": 5.627, "b": 16.923, "c": 7.9}, "sites": [["La", "4k", 0, 0, 0.2563], ["La", "8n", 0, 0.3355, 0.2489], ["Mg", "2b", 0.5, 0, 0], ["Mg", "4i", 0, 0.1661, 0], ["Mg", "4j", 0, 0.1742, 0.5], ["Sn", "2c", 0.5, 0, 0.5]], "relaxed_in": "r²SCAN", "starting_structure": "a calculated one from the Alexandria database"}, "ground_state": {"method": "r²SCAN", "program": "dft", "energy_above_hull_meV_per_atom": 27, "magnetic_order": "none"}, "notes_on_the_results": {"notes": ["The free electrons' plasma energy is 2.22 eV (2.4 along a, 2.0 along b and 2.3 along c). The plasmon is given for light polarised along a, where the crystal conducts best. That polarisation's ε₁ first rises through zero at 0.58 eV, but with an ε₂ of 29 that is too damped to count as a plasmon. The lowest zero that is sharp, or has little loss, is the plasmon at 10.87 eV.", "Up to 8 eV, the mean ε₂ of the transitions between bands has local peaks of 38 at 1.2 eV and 5.2 at 5.3 eV. For light polarised along a, the ε₂ of the transitions between bands is already over 1 at 0.3 eV, the lowest energy that is looked at, so no onset is given. A clear window, in which it stays under 1 just above the plasmon, is looked for only where the plasmon lies under 5 eV.", "At 633 nm, depending on the polarisation, it reflects 58% along a, 61% along b and 61% along c, a contrast of 3 points.", "Between 0.5 and 5 eV, a small sphere of it in water absorbs with its most prominent peak at 4.76 eV, where its cross-section for each volume is 99 μm² per μm³ and ε is −1.8 + 4.0i for the polarisation that absorbs most. The sphere's plasmon needs ε₁ near −3.5 and a small ε₂.", "From 1.30 eV to 1.52 eV, ε₁ is negative for one polarisation and positive for another, and that is the widest of several such stretches. But to count as hyperbolic it has to be larger in size than ε₂ in both, and no such range is 0.05 eV wide. Within that stretch it comes nearest at 1.34 eV, where ε is −1.8 + 33i along a, 1.8 + 34i along b and 1.1 + 32i along c."]}, "run_times": {"this_property": ["r²SCAN single point with independent-particle optics (12 atoms, 160 k-points, 80-point k-mesh for the optics, 240 bands, k·p interpolation between the k-points): 2.9 min on 4 vCPUs (AMD EPYC)."]}}